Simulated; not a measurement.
{"formula": "HgPdF5", "space_group": "C2/c", "property": "effective masses", "method": {"name": "r²SCAN without spin–orbit coupling or phonons, as the bare bands' conductivity masses, averaged over each edge's carriers at 300 K", "program": "The DFT code and BoltzTraP2 26.3.1", "known_error": "We have no test on magnets, whose masses depend strongly on the functional."}, "notes": ["A carrier's mass is the harmonic mean over directions.", "The distance to the next band is the least at one k-point, among the states within 0.1 eV of the edge.", "Spin–orbit coupling on its heavy atoms can change the masses markedly.", "The moments are held in their order, which a real crystal may have lost at 300 K. Another order, even of nearly the same energy, can halve or double a heavy mass.", "Values are capped at 50 mₑ. A heavier mass is only rough, and the interpolation's noise can make it far too light.", "The remaining notes are on the crystal's structure and ground state.", "r²SCAN can choose the wrong magnetic order, or give one to a crystal that really has none."], "caution": "Some of these results are doubtful; see the notes after them.", "values": {"electron_mass_mₑ": 1.7, "electron_masses_by_direction_mₑ": {"at 11° from the normal to the bc plane": 1.0, "along b": 1.8, "at 11° from c": 4.1}, "electron_density_of_states_mass_mₑ": 1.9, "effective_density_of_conduction_states_at_300_K_per_cm3": 6.8e+19, "distance_to_the_next_conduction_band_of_its_spin_eV": 0.43, "hole_mass_mₑ": 1.1, "hole_masses_by_direction_mₑ": {"along c": 0.36, "along b": "over 50", "normal to the bc plane": "over 50"}, "hole_density_of_states_mass_mₑ": 9.1, "effective_density_of_valence_states_at_300_K_per_cm3": 6.8e+20, "distance_to_the_next_valence_band_of_its_spin_eV": 0.0}, "structure": {"cell": {"a": 8.727, "b": 6.187, "c": 8.27, "beta": 113.98}, "sites": [["Hg", "4e", 0, 0.4698, 0.25], ["Pd", "4a", 0, 0, 0], ["F", "4e", 0, 0.0852, 0.25], ["F", "8f", 0.0705, 0.2999, 0.993], ["F", "8f", 0.2286, 0.1036, 0.6313]], "relaxed_in": "r²SCAN", "starting_structure": "a calculated one from the Alexandria database"}, "ground_state": {"method": "r²SCAN", "program": "dft", "energy_above_hull_meV_per_atom": 32, "magnetic_order": "antiferromagnetic"}, "notes_on_the_results": {"notes": ["Holes: 0.36 mₑ along c, 120 along b and 160 normal to the bc plane, with a harmonic mean of 1.06. Their density-of-states mass, with all bands and valleys, is 9.06 mₑ. Two bands of one spin meet at the edge, to within 5 meV.", "The gap of these bands, 0.65 eV, is well under HSE06's, 2.15, so their edges may be other states than the real ones, or have other shapes.", "The magnetic cell is twice as large as the crystal's primitive cell. That folds the bands, so the next band can be the same one, brought from another wavevector.", "The remaining notes are on the crystal's structure and ground state.", "Without a U, the gap in r²SCAN of a compound with moments on an open d shell can be several times too narrow."]}, "run_times": {"this_property": ["r²SCAN single point with band energies, 7 runs (28 atoms, 100 k-points, spin-polarised): from 30 s (bands at 46 k-points) to 2.2 min (bands at 259 k-points) on 16 vCPUs (Intel Xeon), summing to 9.7 min.", "BoltzTraP2, band interpolation and Boltzmann transport (28 atoms, 8 bands, 816 irreducible k-points): 24 s on 4 vCPUs (Intel Xeon).", "Together these used 2.6 vCPU-hours."]}}